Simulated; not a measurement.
{"series": "Capture at the levels of C_O–Mg_Hf in Hf₀.₅Zr₀.₅O₂ in hafnia's polar orthorhombic form, with Hf and Zr in alternate (001) planes", "what_changes": "the charge", "about": "These values are gathered from the members' own records, and the series may have further members that aren't given here. A pair of members is compared in the methods that have both. The methods disagree on it if two put it in opposite orders, each by more than any stated margin, and it's otherwise too close to tell if one is within that margin. Signs are counted likewise. A percentage is null where the mean size is within the margin. Agreement between methods doesn't show that they're right.", "quantities": [{"quantity": "the level above the valence band, in eV", "methods_and_checks": ["DFT, in supercells of 120 to 224 sites, with the screened hybrid HSE06, r²SCAN with 1/ε∞ of exact exchange (DD-r²SCAN), the middle-range hybrid HISS and plain r²SCAN. Each has its own band edges and its own curves, along the line between the two charges' minima. A small v is a vacancy. HSE06's levels passed their lab check, missing 55 measured ones, mostly in Si, Ge and GaN, by 0.13 eV on average (10% of the gap), while HISS's and r²SCAN's failed it. HSE06's differences within a host missed by 0.14 eV, nearly their own mean size, its only three in oxides were about 0.4 eV too shallow, and no gate oxide or silicon nitride was checked."], "members": [{"member": "(+2/+1)", "note": "It lies on site 2 of O's 4 kinds (2 Hf and 1 Zr at a mean 2.11 Å in the crystal). +1 is never the stable charge. Its own record has further notes. In C_O–Mg_Hf(+2), C has left its site. In C_O–Mg_Hf(+1), C has left its site.", "HSE06": 3.65, "DD-r²SCAN": 3.93, "HISS": 4.23, "r²SCAN": 2.75}, {"member": "(0/-1)", "note": "It lies on site 2 of O's 4 kinds (2 Hf and 1 Zr at a mean 2.11 Å in the crystal). 0 is never the stable charge.", "HSE06": 3.61, "DD-r²SCAN": 4.04, "HISS": 4.31, "r²SCAN": 2.83}, {"member": "(-1/-2)", "note": "It lies on site 2 of O's 4 kinds (2 Hf and 1 Zr at a mean 2.11 Å in the crystal).", "HSE06": 3.68, "DD-r²SCAN": 4.13, "HISS": 4.4, "r²SCAN": 2.94}], "agreement": {"margin": 0.03, "all methods": {"on_each_member's_sign": {"agree": 3, "disagree": 0}}, "DD-r²SCAN against HSE06": {"on_each_member's_sign": {"agree": 3, "disagree": 0}, "mean_difference": 0.387, "mean_absolute_difference_as_percent_of_the_mean_size": 10.6, "mean_absolute_difference_in_changes_between_members_as_percent_of_their_mean_size": 242.9}, "HISS against HSE06": {"on_each_member's_sign": {"agree": 3, "disagree": 0}, "mean_difference": 0.667, "mean_absolute_difference_as_percent_of_the_mean_size": 18.3, "mean_absolute_difference_in_changes_between_members_as_percent_of_their_mean_size": 200.0}, "r²SCAN against HSE06": {"on_each_member's_sign": {"agree": 3, "disagree": 0}, "mean_difference": -0.807, "mean_absolute_difference_as_percent_of_the_mean_size": 22.1, "mean_absolute_difference_in_changes_between_members_as_percent_of_their_mean_size": 228.6}}}, {"quantity": "the mean of the two charges' relaxation energies, in eV", "methods_and_checks": ["DFT, in supercells of 120 to 224 sites, with the screened hybrid HSE06, r²SCAN with 1/ε∞ of exact exchange (DD-r²SCAN), the middle-range hybrid HISS and plain r²SCAN. Each has its own band edges and its own curves, along the line between the two charges' minima. A small v is a vacancy. These missed their lab check: 20 in HSE06, mostly in GaN, were too large by 0.17 eV on average (53% of their mean), as an offset and not a factor, though changes within a host were good to 28%."], "members": [{"member": "(+2/+1)", "note": "It lies on site 2 of O's 4 kinds (2 Hf and 1 Zr at a mean 2.11 Å in the crystal). +1 is never the stable charge. Its own record has further notes. In C_O–Mg_Hf(+2), C has left its site. In C_O–Mg_Hf(+1), C has left its site.", "HSE06": 1.22, "DD-r²SCAN": 1.31, "HISS": 1.38, "r²SCAN": 1.15}, {"member": "(0/-1)", "note": "It lies on site 2 of O's 4 kinds (2 Hf and 1 Zr at a mean 2.11 Å in the crystal). 0 is never the stable charge.", "HSE06": 1.11, "DD-r²SCAN": 1.13, "HISS": 1.17, "r²SCAN": 1.03}, {"member": "(-1/-2)", "note": "It lies on site 2 of O's 4 kinds (2 Hf and 1 Zr at a mean 2.11 Å in the crystal).", "HSE06": 1.17, "HISS": 1.27, "r²SCAN": 1.12}]}, {"quantity": "the classical barrier to capturing an electron, in eV, where the level is in the gap and the curves give one under 2.5", "methods_and_checks": ["DFT, in supercells of 120 to 224 sites, with the screened hybrid HSE06, r²SCAN with 1/ε∞ of exact exchange (DD-r²SCAN), the middle-range hybrid HISS and plain r²SCAN. Each has its own band edges and its own curves, along the line between the two charges' minima. A small v is a vacancy. These missed their lab check: half of 16 in HSE06 were 0.12 to 2.3 eV where the measured activation energy is under 0.09, so a high one doesn't show that the real capture is slow."], "members": [{"member": "(+2/+1)", "note": "It lies on site 2 of O's 4 kinds (2 Hf and 1 Zr at a mean 2.11 Å in the crystal). +1 is never the stable charge. Its own record has further notes. In C_O–Mg_Hf(+2), C has left its site. In C_O–Mg_Hf(+1), C has left its site. DD-r²SCAN's and HISS's rest on an extended curve."}, {"member": "(0/-1)", "note": "It lies on site 2 of O's 4 kinds (2 Hf and 1 Zr at a mean 2.11 Å in the crystal). 0 is never the stable charge."}, {"member": "(-1/-2)", "note": "It lies on site 2 of O's 4 kinds (2 Hf and 1 Zr at a mean 2.11 Å in the crystal).", "r²SCAN": 0.07}]}, {"quantity": "the classical barrier to capturing a hole, in eV, where the level is in the gap and the curves give one under 2.5", "methods_and_checks": ["DFT, in supercells of 120 to 224 sites, with the screened hybrid HSE06, r²SCAN with 1/ε∞ of exact exchange (DD-r²SCAN), the middle-range hybrid HISS and plain r²SCAN. Each has its own band edges and its own curves, along the line between the two charges' minima. A small v is a vacancy. These missed their lab check: half of 16 in HSE06 were 0.12 to 2.3 eV where the measured activation energy is under 0.09, so a high one doesn't show that the real capture is slow."], "members": [{"member": "(+2/+1)", "note": "It lies on site 2 of O's 4 kinds (2 Hf and 1 Zr at a mean 2.11 Å in the crystal). +1 is never the stable charge. Its own record has further notes. In C_O–Mg_Hf(+2), C has left its site. In C_O–Mg_Hf(+1), C has left its site."}, {"member": "(0/-1)", "note": "It lies on site 2 of O's 4 kinds (2 Hf and 1 Zr at a mean 2.11 Å in the crystal). 0 is never the stable charge."}, {"member": "(-1/-2)", "note": "It lies on site 2 of O's 4 kinds (2 Hf and 1 Zr at a mean 2.11 Å in the crystal). HSE06's, DD-r²SCAN's, HISS's and r²SCAN's rest on an extended curve."}]}]}